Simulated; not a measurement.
{"formula": "NbNi15Si4", "space_group": "P4/mmm", "property": "relaxed structure and formation energy", "method": {"name": "r²SCAN", "program": "dft", "known_error": "On alloys and other crystals with few anions or none in our tests, it missed measured formation enthalpies by 0.05 eV per atom and volumes by 1.5% on average. Its competing phases and elements may have used any of our builds. Put on one zero, their energies agreed within 0.13 meV per atom in nine of ten, but about one magnetic run in fifty ended in another state."}, "notes": ["A learned potential took the relaxation's first steps, and DFT finished it. No distortion of lower symmetry was looked for, except any that an order of spins or orbitals brings, so the crystal may be unstable against one.", "The hull is built from a list of measured and predicted phases of these elements, in the same method. Most of those were relaxed by a learned potential and then loosely by DFT, which in a few left the potential's cell as it was.", "In our tests the cohesive energies of 22 transition metals missed by 0.4 eV per atom on average, and a compound carries its elements' errors in proportion.", "The states at the Fermi level are averaged over about 0.1 eV.", "A label such as Ni1 counts that element's sites, in the structure's order.", "The formation energy is relative to bcc Nb, ferromagnetic fcc Ni and diamond Si.", "Our list of phases has no other structure of this formula, so none was compared."], "values": {"formation_energy_eV_per_atom": -0.393, "energy_above_hull_meV_per_atom": 12, "cohesive_energy_eV_per_atom": 5.14, "band_gap_eV": 0.0, "states_at_fermi_level_per_eV_per_atom": 0.21, "unenhanced_sommerfeld_coefficient_mJ_per_K2_per_mol_of_atoms": 0.49, "density_g_per_cm3": 8.4, "volume_Å3_per_atom": 10.74, "magnetic_order": "none", "dimensions_of_bonding": 3, "is_polar": false, "nearest_neighbours_Å": {"Ni–Si": 2.42, "Ni–Ni": 2.45, "Nb–Ni": 2.48}, "neighbours": {"Nb": "12 Ni (4 at 2.48 and 8 at 2.56 Å) [cuboctahedron]", "Ni1": "4 Nb at 2.48 Å and 8 Ni at 2.56 Å [cuboctahedron]", "Ni2 and Ni6": "4 Si at 2.42 to 2.47 Å and 8 Ni at 2.45 to 2.48 Å [cuboctahedron]", "Ni3 and Ni4": "8 Ni at 2.45 to 2.46 Å and 4 Si at 2.48 Å [cuboctahedron]", "Ni5": "8 Ni (2 at 2.45, 4 at 2.48 and 2 at 2.56 Å), 2 Si at 2.49 Å and 2 Nb at 2.56 Å [cuboctahedron]", "Si1 and Si2": "12 Ni at 2.42 to 2.49 Å [cuboctahedron]"}, "shortest_distances_of_other_pairs_Å": {"Si–Si": 3.39, "Nb–Nb": 3.51, "Nb–Si": 3.62}, "lowest_mixture_of_other_formulas": [{"formula": "Ni3Si", "space_group": "Pm-3m", "share_of_atoms": 0.8, "formation_energy_eV_per_atom": -0.437, "structure_is_from": "the Materials Project"}, {"formula": "NbNi3", "space_group": "Pmmn", "share_of_atoms": 0.2, "formation_energy_eV_per_atom": -0.281, "structure_is_from": "the Materials Project"}], "energy_above_that_mixture_meV_per_atom": 12}, "structure": {"cell": {"a": 3.511, "c": 17.42}, "sites": [["Nb", "1a", 0, 0, 0], ["Ni", "1c", 0.5, 0.5, 0], ["Ni", "2e", 0, 0.5, 0.5], ["Ni", "2h", 0.5, 0.5, 0.2049], ["Ni", "2h", 0.5, 0.5, 0.4014], ["Ni", "4i", 0, 0.5, 0.1067], ["Ni", "4i", 0, 0.5, 0.3032], ["Si", "2g", 0, 0, 0.2078], ["Si", "2g", 0, 0, 0.4027]], "relaxed_in": "r²SCAN", "before_relaxation": {"source": "a guess, made by putting other elements into a known structure and scaling its cell", "space_group": "P4/mmm", "cell": {"a": 3.529, "c": 17.545}, "sites": [["Nb", "1a", 0, 0, 0], ["Ni", "1c", 0.5, 0.5, 0], ["Ni", "2e", 0, 0.5, 0.5], ["Ni", "2h", 0.5, 0.5, 0.2023], ["Ni", "2h", 0.5, 0.5, 0.4006], ["Ni", "4i", 0, 0.5, 0.103], ["Ni", "4i", 0, 0.5, 0.3017], ["Si", "2g", 0, 0, 0.2054], ["Si", "2g", 0, 0, 0.4017]]}}, "notes_on_the_results": {"notes": ["No lower state came from starting with parallel spins."]}, "run_times": {"relaxation_and_ground_state": ["The learned potential PET-OMat, first guess at the structure, which DFT may not use (20 atoms): 10 s on 4 vCPUs (AMD EPYC).", "r²SCAN single point, 4 runs (20 atoms): from 24 s (144 k-points, light settings) to 54 s (50 k-points, spin-polarised) on 4 vCPUs (Intel Xeon), summing to 2.9 min.", "r²SCAN single point (20 atoms, 1,024 k-points): 24 s on 16 vCPUs (Intel Xeon).", "r²SCAN relaxation (20 atoms, 256 k-points, 5 steps): 28 s on 16 vCPUs (Intel Xeon).", "r²SCAN single point with band energies (20 atoms, 256 k-points, bands at 130 k-points): 26 s on 16 vCPUs (Intel Xeon).", "Together these used 33 vCPU-minutes."]}}